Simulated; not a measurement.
{"material": "amorphous Al₀.₇Nd₀.₃O₁.₅ on monolayer WS₂", "family": "amorphous insulators on monolayer channels", "design": {"channel": "WS2", "host": "Al", "guest": "Nd", "share": 0.3, "nitrogen": 0}, "what": "one periodic stack of amorphous Al₀.₇Nd₀.₃O₁.₅ and monolayer WS₂, with two interfaces", "formula": "Al35Nd15W12H8O79S24", "method": "A stack is periodic, with one perfect trigonal prismatic sheet of 12 formula units between the two faces of a film of the insulator. The film was melted and quenched alone by the learned potential PET-MAD, with every mass set to 25 u, and four hydrogens on each face, which extra anions balance (two H₂O in an oxide). Restraints kept it within 21 Å, the anions apart, and each hydrogen on an anion near its face. That potential, with D3's dispersion, laid the sheet on the film and set the stack's height. Then r²SCAN+rVV10 relaxed its atoms for up to about eight steps at Γ, and r²SCAN at one other k-point lined up the sheet and the film's middle by the potentials at their atoms. The insulator's edges are medians over 6 cells of the glass alone, which PET-MAD quenched and r²SCAN relaxed. They are from PBE0 with 1/ε∞ of exact exchange, in one snapshot of PET-MAD's zero-point and 300 K vibrations. The sheet is cut from the 2H crystal, as r²SCAN+rVV10 relaxes that. Its edges are the free sheet's in HSE06, each moved as spin–orbit coupling moves r²SCAN's. The code is our DFT code, but for the crystal, the spin–orbit shifts and the glass's ε∞, which are VASP's.", "check_against_measurements": {"summary": "This method failed its check, against 20 barriers for holes by photoemission on MoS₂ and WS₂ of one or more layers. A change of insulator was 1.31 eV off (root mean square), where 0.5 was allowed and predicting no change gives 1.28. The values were 1.0 eV off, and the worst, one each of TiO₂ and ZnO, 2.5 eV. Three changes of channel on silica were 0.95 eV off, against 0.57. Six conduction edges by internal photoemission were from 0.4 eV too low to 1.4 eV too high. These figures are from before hydrogen was tethered to the anions in the melt. The channel's gap, which the barrier for electrons subtracts, is unchecked, as are the density, the permittivity and the bonds.", "properties": {}}, "known_limit": "Where our DFT code holds a lanthanide's 4f shell in the core, it uses pslibrary's PAW files with an added f projector. That projector was set by agreement with VASP, so a repeat in VASP isn't wholly independent.", "caveats": ["The barriers rest on the dipoles of the film's faces, which the potential and the assumed amount of hydrogen set, and the standard errors leave that out. The potential feels no long-range field, and nothing keeps a film unpolarised. So a stack's barriers are for the film's middle, between faces whose own can differ by 2 eV. An insulator that is grown on a sheet may meet it quite differently, and its screening of the sheet's gap isn't included.", "A stack has a gap if r²SCAN gives it over 0.3 eV at its one k-point. The others are averaged in, and the mean is unsound if they are the majority.", "The learned potential treated Nd as La. DFT has Nd with its 4f shell in the core, so the edges leave out any 4f levels.", "By our own rule, a cell is partly crystallised if its cations' strongest Bragg peak is over half a perfect crystal's. Glassy ones have 0.15 to 0.4 of it, and some lie between.", "The hybrid's gaps of these glasses can miss those of real films by about 2 eV either way. Silica's is 9.9 eV against a measured 8.9 (Afanas'ev and Stesmans, 2000).", "The quick quench leaves defects in some films, such as molecules of water, or silicon with under four anions."], "against_photoemission": "This very pair wasn't compared. In the check's Al₂O₃ on monolayer WS₂, the barrier for holes is 0.32 eV above one group's measured value. This design may miss by another amount.", "this_stack": {"electron_barrier_ev": 1.428, "hole_barrier_ev": 2.815, "r2scan_gap_at_one_k_point_ev": 2.472}, "mean_of_all_stacks": {"electron_barrier_ev": 2.487, "hole_barrier_ev": 1.757, "percent_with_a_gap": 100.0}, "partly_crystallised": false, "strongest_bragg_peak_of_the_cations": 0.197, "closest_pair_across_without_hydrogen": {"atoms": "S–O", "angstrom": 2.95}, "hydrogens_on_no_anion": 0, "oxygens_with_two_or_more_hydrogens": 0, "quench_ps": 15.0, "structure_from_learned_potential": {"lattice_angstrom": [[10.97, 0.0, 0.0], [-5.485, 9.5, 0.0], [0.0, 0.0, 27.727]], "sites_fractional": [["W", 0.1705, 0.66, 0.052], ["S", 0.8372, 0.3263, 0.9957], ["S", 0.8378, 0.3272, 0.1085], ["W", 0.3376, 0.9932, 0.0521], ["S", 0.004, 0.66, 0.9956], ["S", 0.0038, 0.6596, 0.1085], ["W", 0.1711, 0.1603, 0.0521], ["S", 0.8393, 0.8273, 0.9965], ["S", 0.8367, 0.8265, 0.1081], ["W", 0.3362, 0.492, 0.0517], ["S", 0.0039, 0.1599, 0.9958], ["S", 0.0041, 0.1604, 0.1084], ["W", 0.5044, 0.8276, 0.0515], ["S", 0.1705, 0.4936, 0.9955], ["S", 0.1711, 0.494, 0.1084], ["W", 0.5042, 0.3265, 0.052], ["S", 0.171, 0.9934, 0.9958], ["S", 0.1711, 0.9939, 0.1085], ["W", 0.6713, 0.6591, 0.0515], ["S", 0.3377, 0.3264, 0.9955], ["S", 0.3378, 0.3272, 0.1083], ["W", 0.8375, 0.994, 0.0521], ["S", 0.5039, 0.6596, 0.9957], ["S", 0.5046, 0.66, 0.1065], ["W", 0.6709, 0.1602, 0.0523], ["S", 0.3376, 0.8267, 0.9955], ["S", 0.3381, 0.8266, 0.1082], ["W", 0.8374, 0.4933, 0.0519], ["S", 0.5044, 0.1596, 0.9958], ["S", 0.5039, 0.1601, 0.1085], ["W", 0.005, 0.8263, 0.0523], ["S", 0.6707, 0.4929, 0.9954], ["S", 0.6707, 0.4938, 0.1082], ["W", 0.0043, 0.3271, 0.0521], ["S", 0.6714, 0.9943, 0.996], ["S", 0.6704, 0.9928, 0.1084], ["Al", 0.3369, 0.7535, 0.4172], ["Nd", 0.0771, 0.4441, 0.5014], ["Al", 0.5545, 0.14, 0.589], ["O", 0.1267, 0.1395, 0.8251], ["O", 0.966, 0.7453, 0.3463], ["Al", 0.2782, 0.0164, 0.6025], ["O", 0.8459, 0.51, 0.2867], ["O", 0.34, 0.7843, 0.6257], ["O", 0.7304, 0.7704, 0.5027], ["O", 0.851, 0.4321, 0.4787], ["O", 0.1047, 0.2598, 0.6227], ["Nd", 0.5593, 0.6466, 0.4437], ["Nd", 0.9274, 0.7542, 0.5209], ["O", 0.5642, 0.3049, 0.4362], ["Al", 0.3325, 0.8472, 0.5152], ["Al", 0.0521, 0.1772, 0.3288], ["Al", 0.772, 0.6187, 0.8259], ["Al", 0.4626, 0.2943, 0.3839], ["Al", 0.593, 0.7441, 0.8582], ["O", 0.9875, 0.9346, 0.749], ["O", 0.0626, 0.2298, 0.7309], ["O", 0.4568, 0.7859, 0.5213], ["O", 0.2099, 0.5017, 0.6867], ["O", 0.5123, 0.8399, 0.8285], ["Nd", 0.4028, 0.2674, 0.5025], ["Al", 0.1977, 0.6594, 0.5933], ["O", 0.2866, 0.5875, 0.4436], ["O", 0.5179, 0.824, 0.4082], ["O", 0.2124, 0.6014, 0.7852], ["O", 0.8994, 0.0084, 0.6653], ["O", 0.6826, 0.3015, 0.6254], ["Al", 0.7148, 0.3779, 0.3206], ["O", 0.8909, 0.0475, 0.4661], ["Al", 0.7444, 0.4227, 0.4297], ["O", 0.9977, 0.3088, 0.3297], ["O", 0.5751, 0.3988, 0.3369], ["O", 0.6113, 0.8348, 0.3032], ["O", 0.819, 0.3918, 0.377], ["O", 0.6892, 0.2075, 0.3125], ["O", 0.1673, 0.7019, 0.5351], ["O", 0.9536, 0.9837, 0.5708], ["Al", 0.8981, 0.6877, 0.2872], ["Nd", 0.3418, 0.0839, 0.8128], ["O", 0.6722, 0.8324, 0.9098], ["O", 0.5, 0.701, 0.2153], ["Al", 0.9527, 0.9137, 0.6292], ["O", 0.7758, 0.5426, 0.557], ["O", 0.5972, 0.1493, 0.8329], ["O", 0.7462, 0.3328, 0.7513], ["Al", 0.5848, 0.0055, 0.8002], ["Nd", 0.0163, 0.4195, 0.7508], ["Al", 0.1053, 0.1613, 0.5708], ["Al", 0.7154, 0.321, 0.8156], ["O", 0.7605, 0.0836, 0.3817], ["O", 0.2604, 0.5373, 0.5799], ["Al", 0.5837, 0.6918, 0.2659], ["Al", 0.8761, 0.4018, 0.6309], ["Nd", 0.6298, 0.1313, 0.6955], ["O", 0.6527, 0.4393, 0.8158], ["O", 0.8738, 0.6448, 0.7707], ["O", 0.8506, 0.7359, 0.6438], ["Al", 0.7562, 0.4953, 0.7344], ["O", 0.2324, 0.5186, 0.2573], ["O", 0.2087, 0.1152, 0.4605], ["Al", 0.1032, 0.1131, 0.762], ["O", 0.598, 0.2452, 0.5361], ["O", 0.853, 0.5159, 0.6795], ["O", 0.5688, 0.8902, 0.6834], ["Al", 0.2992, 0.4409, 0.2991], ["O", 0.739, 0.5801, 0.4222], ["Al", 0.989, 0.6939, 0.658], ["Al", 0.7714, 0.388, 0.5372], ["Nd", 0.1007, 0.5757, 0.316], ["O", 0.4828, 0.5213, 0.2895], ["Nd", 0.7356, 0.9603, 0.531], ["O", 0.6224, 0.0224, 0.5951], ["Al", 0.0371, 0.807, 0.761], ["O", 0.2865, 0.1857, 0.7512], ["O", 0.4545, 0.9938, 0.7576], ["O", 0.7648, 0.7314, 0.2781], ["Al", 0.8543, 0.0088, 0.4053], ["Nd", 0.6338, 0.5163, 0.6262], ["O", 0.7282, 0.0408, 0.7633], ["Nd", 0.5275, 0.9738, 0.3436], ["Al", 0.2451, 0.4366, 0.634], ["O", 0.2679, 0.7799, 0.3622], ["O", 0.3988, 0.4348, 0.6468], ["O", 0.4301, 0.0884, 0.6387], ["O", 0.0355, 0.0954, 0.3883], ["O", 0.9256, 0.0286, 0.3], ["O", 0.8949, 0.284, 0.672], ["Al", 0.8701, 0.7341, 0.3974], ["Al", 0.2528, 0.4412, 0.4052], ["O", 0.3676, 0.9916, 0.552], ["O", 0.2257, 0.2653, 0.3112], ["O", 0.0953, 0.3256, 0.4331], ["Nd", 0.3861, 0.4331, 0.732], ["O", 0.0381, 0.5879, 0.6228], ["O", 0.7854, 0.8346, 0.381], ["O", 0.8954, 0.3918, 0.8314], ["Nd", 0.7248, 0.842, 0.7357], ["Al", 0.5251, 0.8544, 0.623], ["Al", 0.7849, 0.8754, 0.3161], ["Al", 0.4407, 0.6354, 0.5525], ["O", 0.6173, 0.5123, 0.7123], ["Al", 0.0782, 0.1655, 0.4562], ["Al", 0.9853, 0.1895, 0.6723], ["O", 0.0956, 0.7556, 0.7095], ["O", 0.2675, 0.5196, 0.3497], ["O", 0.7165, 0.7416, 0.8177], ["O", 0.1073, 0.2465, 0.5184], ["Al", 0.831, 0.2446, 0.3523], ["O", 0.3994, 0.1169, 0.3672], ["O", 0.257, 0.1516, 0.5764], ["O", 0.3055, 0.8656, 0.4545], ["O", 0.9003, 0.3638, 0.5676], ["O", 0.4651, 0.6716, 0.7503], ["O", 0.4564, 0.5109, 0.5184], ["O", 0.9896, 0.8093, 0.4443], ["O", 0.1705, 0.8745, 0.8031], ["O", 0.5678, 0.7312, 0.5978], ["O", 0.3858, 0.3944, 0.4109], ["Nd", 0.1907, 0.9554, 0.3967], ["O", 0.8711, 0.632, 0.8763], ["O", 0.4351, 0.5842, 0.8498], ["Nd", 0.3218, 0.7681, 0.7148], ["O", 0.1053, 0.8881, 0.6227], ["O", 0.0564, 0.7429, 0.2551], ["Al", 0.3816, 0.6612, 0.8074], ["H", 0.2992, 0.5769, 0.2324], ["H", 0.5113, 0.6786, 0.1826], ["H", 0.5287, 0.47, 0.3097], ["H", 0.1147, 0.8373, 0.2437], ["H", 0.0491, 0.1044, 0.8472], ["H", 0.9541, 0.7182, 0.8847], ["H", 0.9313, 0.4668, 0.855], ["H", 0.7507, 0.8264, 0.9222]]}, "structure_after_r2scan": {"lattice_angstrom": [[10.97, 0.0, 0.0], [-5.485, 9.5, 0.0], [0.0, 0.0, 27.727]], "sites_fractional": [["W", 0.1904, 0.6622, 0.0452], ["S", 0.8567, 0.3289, 0.9886], ["S", 0.8572, 0.3294, 0.1018], ["W", 0.3571, 0.9955, 0.0452], ["S", 0.0239, 0.6624, 0.9886], ["S", 0.0238, 0.662, 0.1019], ["W", 0.1902, 0.1622, 0.0453], ["S", 0.8586, 0.8296, 0.9895], ["S", 0.8566, 0.8286, 0.1018], ["W", 0.3561, 0.4948, 0.0451], ["S", 0.0234, 0.1622, 0.9886], ["S", 0.0235, 0.1625, 0.1018], ["W", 0.524, 0.8295, 0.0449], ["S", 0.19, 0.4954, 0.9885], ["S", 0.1902, 0.4956, 0.1018], ["W", 0.5234, 0.329, 0.0453], ["S", 0.1904, 0.9956, 0.9887], ["S", 0.1907, 0.9958, 0.1019], ["W", 0.6903, 0.6618, 0.0449], ["S", 0.3567, 0.3286, 0.9885], ["S", 0.3567, 0.3288, 0.1019], ["W", 0.8565, 0.9959, 0.0453], ["S", 0.5225, 0.6613, 0.9886], ["S", 0.5238, 0.6621, 0.1009], ["W", 0.6903, 0.1623, 0.0455], ["S", 0.3571, 0.829, 0.9884], ["S", 0.3572, 0.8288, 0.1017], ["W", 0.8568, 0.4958, 0.0451], ["S", 0.5238, 0.1623, 0.9887], ["S", 0.5234, 0.1623, 0.1019], ["W", 0.0243, 0.8289, 0.0455], ["S", 0.6898, 0.4949, 0.9884], ["S", 0.6902, 0.4957, 0.1018], ["W", 0.0236, 0.3291, 0.0452], ["S", 0.6905, 0.9968, 0.9887], ["S", 0.6899, 0.9954, 0.1021], ["Al", 0.328, 0.7491, 0.4196], ["Nd", 0.068, 0.4428, 0.5049], ["Al", 0.5458, 0.1398, 0.5902], ["O", 0.1298, 0.1307, 0.8263], ["O", 0.9632, 0.751, 0.3516], ["Al", 0.2723, 0.0138, 0.6045], ["O", 0.8391, 0.5114, 0.2931], ["O", 0.3348, 0.7807, 0.628], ["O", 0.7201, 0.7638, 0.5037], ["O", 0.8436, 0.4345, 0.481], ["O", 0.1008, 0.2551, 0.6246], ["Nd", 0.5509, 0.644, 0.4454], ["Nd", 0.9175, 0.7593, 0.5257], ["O", 0.5528, 0.3064, 0.4404], ["Al", 0.3274, 0.8454, 0.5172], ["Al", 0.0425, 0.1808, 0.3333], ["Al", 0.7765, 0.6295, 0.8243], ["Al", 0.4491, 0.2903, 0.3877], ["Al", 0.5927, 0.7469, 0.8556], ["O", 0.9895, 0.9383, 0.7476], ["O", 0.0575, 0.2335, 0.733], ["O", 0.4554, 0.7881, 0.5231], ["O", 0.2103, 0.5002, 0.6861], ["O", 0.5074, 0.8403, 0.8283], ["Nd", 0.394, 0.2735, 0.5048], ["Al", 0.1919, 0.6567, 0.5954], ["O", 0.2762, 0.5868, 0.4491], ["O", 0.5083, 0.8181, 0.4104], ["O", 0.2098, 0.6003, 0.783], ["O", 0.89, 0.0069, 0.6672], ["O", 0.6762, 0.3019, 0.6288], ["Al", 0.7019, 0.3752, 0.3242], ["O", 0.8798, 0.0492, 0.4706], ["Al", 0.733, 0.424, 0.4329], ["O", 0.9863, 0.312, 0.3339], ["O", 0.5598, 0.3933, 0.3398], ["O", 0.6031, 0.8394, 0.3047], ["O", 0.8042, 0.3884, 0.3807], ["O", 0.6756, 0.204, 0.3162], ["O", 0.1626, 0.6988, 0.537], ["O", 0.9433, 0.9781, 0.5729], ["Al", 0.8931, 0.69, 0.2929], ["Nd", 0.3411, 0.0874, 0.8098], ["O", 0.6935, 0.8328, 0.9051], ["O", 0.502, 0.6903, 0.2153], ["Al", 0.9446, 0.9106, 0.6324], ["O", 0.7779, 0.5481, 0.5617], ["O", 0.5874, 0.1488, 0.832], ["O", 0.7423, 0.3266, 0.7499], ["Al", 0.5777, 0.0045, 0.7992], ["Nd", 0.0131, 0.4266, 0.7464], ["Al", 0.0978, 0.1566, 0.5722], ["Al", 0.7157, 0.3165, 0.8139], ["O", 0.7471, 0.0817, 0.3855], ["O", 0.2544, 0.5352, 0.5798], ["Al", 0.5787, 0.6932, 0.2691], ["Al", 0.87, 0.4008, 0.6322], ["Nd", 0.6286, 0.1289, 0.6948], ["O", 0.6686, 0.4477, 0.8118], ["O", 0.8793, 0.6496, 0.7706], ["O", 0.8431, 0.7339, 0.6481], ["Al", 0.7488, 0.4927, 0.7386], ["O", 0.2251, 0.5274, 0.2637], ["O", 0.2024, 0.1162, 0.4622], ["Al", 0.1024, 0.1171, 0.7629], ["O", 0.5862, 0.2557, 0.5403], ["O", 0.8492, 0.5152, 0.6826], ["O", 0.566, 0.8895, 0.6837], ["Al", 0.2917, 0.4479, 0.3051], ["O", 0.7254, 0.5798, 0.423], ["Al", 0.984, 0.6915, 0.6603], ["Al", 0.7648, 0.392, 0.5393], ["Nd", 0.0894, 0.5752, 0.3203], ["O", 0.4752, 0.5281, 0.2965], ["Nd", 0.7249, 0.9512, 0.5343], ["O", 0.6184, 0.0245, 0.5959], ["Al", 0.041, 0.8114, 0.7606], ["O", 0.2873, 0.1987, 0.7515], ["O", 0.451, 0.9954, 0.7554], ["O", 0.7602, 0.7345, 0.2828], ["Al", 0.8427, 0.0088, 0.4097], ["Nd", 0.6353, 0.5112, 0.6304], ["O", 0.7219, 0.0392, 0.7629], ["Nd", 0.5177, 0.9731, 0.3488], ["Al", 0.242, 0.4334, 0.6329], ["O", 0.2588, 0.7805, 0.3653], ["O", 0.3991, 0.4364, 0.6442], ["O", 0.4246, 0.0864, 0.641], ["O", 0.0239, 0.0962, 0.3926], ["O", 0.9162, 0.0335, 0.3041], ["O", 0.8903, 0.2822, 0.6724], ["Al", 0.8617, 0.7368, 0.4019], ["Al", 0.242, 0.4417, 0.4102], ["O", 0.365, 0.9893, 0.5549], ["O", 0.2166, 0.2717, 0.3163], ["O", 0.0833, 0.326, 0.4371], ["Nd", 0.3813, 0.4382, 0.7281], ["O", 0.0326, 0.5845, 0.625], ["O", 0.776, 0.8361, 0.3846], ["O", 0.8964, 0.377, 0.8262], ["Nd", 0.7213, 0.8452, 0.7351], ["Al", 0.5206, 0.8547, 0.6235], ["Al", 0.7761, 0.8794, 0.3194], ["Al", 0.4376, 0.6345, 0.5535], ["O", 0.6121, 0.5111, 0.7141], ["Al", 0.0698, 0.1655, 0.4592], ["Al", 0.9805, 0.1883, 0.6743], ["O", 0.0993, 0.755, 0.7099], ["O", 0.2553, 0.5231, 0.3555], ["O", 0.7085, 0.7406, 0.8119], ["O", 0.1031, 0.2482, 0.5212], ["Al", 0.8182, 0.243, 0.3559], ["O", 0.3903, 0.1126, 0.3718], ["O", 0.2497, 0.1463, 0.5764], ["O", 0.2994, 0.8649, 0.4566], ["O", 0.8914, 0.3621, 0.569], ["O", 0.4623, 0.6725, 0.7502], ["O", 0.4507, 0.5097, 0.5187], ["O", 0.9801, 0.8071, 0.4492], ["O", 0.1712, 0.8762, 0.8035], ["O", 0.5669, 0.7346, 0.5978], ["O", 0.377, 0.3969, 0.4148], ["Nd", 0.1838, 0.9475, 0.403], ["O", 0.8651, 0.6688, 0.8785], ["O", 0.4335, 0.5871, 0.8507], ["Nd", 0.3237, 0.7676, 0.7152], ["O", 0.0965, 0.8848, 0.6236], ["O", 0.0532, 0.7372, 0.2619], ["Al", 0.3764, 0.6591, 0.8075], ["H", 0.2788, 0.5713, 0.2348], ["H", 0.5238, 0.6752, 0.1832], ["H", 0.5189, 0.4707, 0.3153], ["H", 0.1177, 0.8301, 0.2505], ["H", 0.0532, 0.077, 0.8481], ["H", 0.9652, 0.7083, 0.8794], ["H", 0.9434, 0.4105, 0.8565], ["H", 0.7747, 0.8207, 0.9072]]}, "definitions": "The barrier for holes is the channel's valence edge less the insulator's, and that for electrons is the insulator's conduction edge less the channel's. By our own rule, the glass's valence edge passes over one filled level for every 20 anions, which in oxides usually puts it 0.2 to 0.7 eV under the highest, and with nitrogen can put it further. Its conduction edge passes over up to as many empty levels that are spread over fewer than ten atoms.", "run_times": ["r²SCAN and HSE06 on the channel in our DFT code, 2 runs (3 to 12 atoms): 22 to 28 s each on 16 vCPUs (AMD EPYC, Intel Xeon).", "melt, quench and vibrations of the glass with PET-MAD, 6 runs (115 atoms): 969 to 2,540 s each on 4 vCPUs (AMD EPYC, Intel Xeon).", "r²SCAN relaxation of the glass in our DFT code, 6 runs (115 atoms): 91 to 423 s each on 16 vCPUs (AMD EPYC, Intel Xeon).", "levels of the glass in our DFT code, once with HSE06 and twice with dielectric-dependent PBE0, 6 runs (115 atoms): 174 to 506 s each on 16 vCPUs (AMD EPYC, Intel Xeon).", "melt and quench of the film with PET-MAD, 16 runs (137 atoms): 819 to 2,213 s each on 4 vCPUs (AMD EPYC, Intel Xeon).", "relaxation of the sheet on the film with PET-MAD and D3, 16 runs (173 atoms): 257 to 993 s each on 4 vCPUs (AMD EPYC, Intel Xeon).", "r²SCAN+rVV10 relaxation of the stack in our DFT code, 16 runs (173 atoms): 75 to 126 s each on 16 vCPUs (AMD EPYC, Intel Xeon)."]}